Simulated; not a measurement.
{"formula": "GaSiPS", "space_group": "P3m1", "property": "second-order optical susceptibility", "method": {"name": "r²SCAN perturbation theory to third order, for the electrons at low frequency with the ions held, on the structure from r²SCAN+rVV10", "program": "The DFT code, with our own scripts for the figures over directions", "known_error": "In our tests on CdTe, ZnGeP₂, GaAs and ZnO, whose gaps in r²SCAN are under 1.5 eV, the largest entries were 1.2, 1.2, 1.35 and 3.2 times those measured with infrared light (ZnO's by Zu et al., arXiv:2304.14532), and a smaller entry was far rougher."}, "notes": ["The response has local fields but no excitons, and keeps r²SCAN's own gap, which is about 1.7 eV on its k-mesh, though a mesh can miss the band edges.", "d is half of χ⁽²⁾, in Voigt's notation with x along a and z along c. Symmetry, and Kleinman's at low frequency, gives the entries that aren't listed, and all change sign in the inverted crystal.", "A powder's d is Kurtz and Perry's root mean square over orientations, which ignores phase matching. The largest d is a size, without its sign.", "Miller's ratio is the powder's d over the cube of the mean linear susceptibility.", "The remaining notes are on the crystal's structure and ground state.", "The gap in r²SCAN+rVV10 is typically 20 to 30% too narrow, by our tests."], "structure": {"cell": {"a": 3.557, "c": 7.755}, "sites": [["Ga", "1a", 0, 0, 0], ["Si", "1a", 0, 0, 0.3084], ["P", "1b", "1/3", "2/3", 0.4357], ["S", "1c", "2/3", "1/3", 0.8618]], "relaxed_in": "r²SCAN+rVV10", "starting_structure": "a calculated one from the Alexandria database"}, "values": {"powder_d_pm_per_V": 6.99, "largest_d_with_pump_and_harmonic_polarised_alike_pm_per_V": 10.4, "light_polarised_for_that_d": "along c", "d_pm_per_V": {"d33": -10.4, "d22": 7.48, "d31": 3.52}, "refractive_indices_for_light_polarised": {"across c": 2.819, "along c": 2.331}, "miller_ratio_pm_per_V": 0.031}, "ground_state": {"method": "r²SCAN+rVV10", "program": "dft", "energy_above_hull_meV_per_atom": 86, "magnetic_order": "none"}, "run_times": {"this_property": ["r²SCAN DFPT Raman tensors and χ⁽²⁾ with their ground state (4 atoms, 147 k-points, 1,014-point k-mesh for the density and further k-points of its own for the field's response): 76 s on 16 vCPUs (Intel Xeon)."]}}